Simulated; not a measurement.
{"formula": "NaAgZn2Br6", "space_group": "C2/c", "property": "band gap", "method": {"name": "HSE06, without phonons or spin–orbit coupling, but for the values that name the coupling", "program": "dft", "known_error": "In our tests on 80 compounds of Cu or Ag, HSE06 missed the measured gap by 0.35 eV on average, and was usually too narrow."}, "notes": ["Coordinates of k are in the reciprocal axes of the conventional cell."], "values": {"band_gap_eV": 3.49, "gap_type": "indirect", "valence_top_at": "zone-boundary point k = (1, 0, 0)", "conduction_bottom_at": "Γ", "least_direct_gap_eV": 3.58, "least_direct_gap_at": "Γ", "band_gap_with_spin_orbit_eV": 3.46}, "structure": {"cell": {"a": 13.362, "b": 12.137, "c": 6.987, "beta": 102}, "sites": [["Na", "4e", 0, 0.2308, 0.25], ["Ag", "4e", 0, 0.6033, 0.25], ["Zn", "8f", 0.2004, 0.0883, 0.7899], ["Br", "8f", 0.1171, 0.4188, 0.1359], ["Br", "8f", 0.1353, 0.2517, 0.6256], ["Br", "8f", 0.1326, 0.0724, 0.0904]], "relaxed_in": "r²SCAN+rVV10", "starting_structure": "a calculated one from the Alexandria database"}, "ground_state": {"method": "r²SCAN+rVV10", "program": "dft", "energy_above_hull_meV_per_atom": 21, "band_gap_eV": 2.64, "magnetic_order": "none"}, "notes_on_the_results": {"notes": ["The gap with spin–orbit coupling is HSE06's, less the 0.03 eV that the coupling takes from the gap in r²SCAN on this structure."]}, "run_times": {"this_property": ["HSE06 single point with band energies (20 atoms, 24 k-points, bands at 4 k-points): 18 s on 32 vCPUs (AMD EPYC).", "r²SCAN single point (20 atoms, 24 k-points): 8 s on 4 vCPUs (AMD EPYC).", "r²SCAN single point (20 atoms, 75 k-points): 14 s on 16 vCPUs (Intel Xeon).", "r²SCAN single point with band energies (20 atoms, 24 k-points, bands at 56 k-points): 19 s on 16 vCPUs (Intel Xeon).", "r²SCAN single point with band energies (20 atoms, 24 k-points, bands at 10 k-points): 10 s on 4 vCPUs (AMD EPYC).", "r²SCAN+SOC single point with band energies (20 atoms, 24 k-points, with a search for the band edges over many further k-points): 30 s on 16 vCPUs (Intel Xeon).", "Together these used 28 vCPU-minutes.", "Of these, the runs added for a study of the band edges with spin–orbit coupling (methods run: r²SCAN, r²SCAN+SOC) used 18 vCPU-minutes.", "A calculation may also rest on runs that weren't added for it."]}}